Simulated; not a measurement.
{"formula": "MgSnO3", "space_group": "R3c", "property": "point defect", "of": {"defect": "interstitial Sn"}, "method": {"name": "DD-RSH-CAM supercell at one k-point, with the atoms held where r²SCAN left them after a search in PBEsol, and corrected for its size", "program": "VASP 6.6.1, with our DFT code for the band gap and the permittivities, and pydefect 0.10.1 for the correction", "known_error": "This sort of defect wasn't checked systematically, but donors' levels deeper than 0.1 eV were 0.4 eV from measured ones on average, and anion vacancies' 0.2 eV."}, "notes": ["Charges from +4 to 0 were calculated, in a supercell of 80 atoms whose images lie 10.5 Å apart. There, at one mean-value k-point, away from Γ, VASP relaxed 18 defect structures with PBEsol, and then, with r²SCAN, the best at each charge that the defect held. A relaxation stops, often at its first step in the second functional, once it is predicted to gain under 4 meV more in the first or 8 meV in the second, and that gain is counted. One that runs out of steps may have up to 50 meV left. The size correction (after Kumagai and Oba) uses a static permittivity of 9.7 to 12.4 by axis.", "VASP then ran DD-RSH-CAM on three of the defect's structures and on the perfect cell, with the atoms held. Those are the states that were stable in r²SCAN or might become so, and the hybrid hasn't tested any other charge. The valence-band top is the perfect cell's highest level, moved by r²SCAN's step from its k-point to the true top, and the gap of 5.6 eV is DD-RSH-CAM's by our DFT code. These values leave out spin–orbit coupling, which hardly changes the ground state's gap. DD-RSH-CAM's share of exact exchange falls from 100% at short range to 27% at long range, which is the inverse of the crystal's electronic permittivity, and is half way between at 0.3 Å.", "In our tests on nine oxides of Zn, Cd or main-group metals, DD-RSH-CAM's gap was always wider than the measured one, by 0.7 eV on average. So this gap may be too wide, and levels may lie nearer one edge or both than is given.", "The remaining notes are on the crystal's structure and ground state.", "The gap in r²SCAN is typically 20 to 30% too narrow, by our tests."], "caution": "Some of these results are doubtful; see the notes after them.", "structure": {"cell": {"a": 5.238, "c": 14.04}, "sites": [["Mg", "6a", 0, 0, 0], ["Sn", "6a", 0, 0, 0.2091], ["O", "18b", 0.0355, 0.3635, 0.2741]], "relaxed_in": "r²SCAN", "starting_structure": "a calculated one from the Alexandria database"}, "values": {"host_band_gap_eV": 5.56, "stable_charges": null, "transition_levels": [{"charges": "+4/+3", "above_valence_band_eV": 4.6, "below_conduction_band_eV": 0.96}, {"charges": "+3/+2", "above_valence_band_eV": null, "below_conduction_band_eV": null}, {"charges": "+2/+1", "above_valence_band_eV": null, "below_conduction_band_eV": null}, {"charges": "+1/0", "above_valence_band_eV": null, "below_conduction_band_eV": null}]}, "ground_state": {"method": "r²SCAN", "program": "our DFT code", "energy_above_hull_meV_per_atom": 6, "magnetic_order": "none"}, "notes_on_the_results": {"notes": ["As the Fermi level rises through the gap, the defect's charge seems to go from +4 to +3, then +2, then +1, then 0. (+4/+3) lies 4.60 eV above the valence-band top and 0.96 eV below the conduction-band bottom. (+3/+2) isn't settled: at a charge of +2, a further electron may well be held like the one before it, but this method can't show by how much. (+2/+1) isn't settled: at a charge of +2, a further electron may well be held like the one before it, but this method can't show by how much. (+1/0) isn't settled: at a charge of +1, a further electron may well be held like the one before it, but this method can't show by how much. It isn't known whether the defect can turn negative.", "Counting from the valence-band top, the study from r²SCAN's energies, in HSE06's gap of 4.1 eV, has (+4/+3) at 2.90 eV; (+3/+2) not settled; (+2/+1) not settled; (+1/0) not settled. That puts (+4/+3) 1.24 eV below HSE06's conduction-band bottom. That study's energy at a charge of +3 isn't plain r²SCAN's, whose self-interaction tends to spread a carrier. The trapped electron's energy is taken from its orbital, as calculated in the same structure without that carrier. Not all of that study's levels are settled.", "At a charge of +3, with one unpaired electron and 34% of the atoms' spin on one Sn, it has 6 O at 2.08 to 2.41 Å, and one Mg atom has moved 3.1 Å away from it. At a charge of +4, it has 6 O at 2.01 to 2.21 Å, and one Mg atom has moved 3.1 Å away from it.", "With self-interaction taken out, the study in r²SCAN traps an electron 1.24 eV from the conduction-band bottom, at a charge of +3. Methods can differ by half an eV or more on such a carrier, even on one structure.", "Each charge's spin was chosen in PBEsol, at a k-point that splits degenerate levels, so a higher one may be the true one. Only its likeliest places were calculated, so a lower one may have been missed. At a charge of +3 and +4 it has pushed one Mg so far that it may have taken that atom's site, and left that atom as the interstitial. The two may then cost less apart. Only the nearest neighbours are listed, so longer bonds may be left out."]}, "run_times": {"this_property": ["Our DFT code, r²SCAN DFPT permittivity and Born charges with their ground state (10 atoms, 108 k-points, further k-points of its own for the field's response): 30 s on 4 vCPUs (AMD EPYC).", "Our DFT code, RPA@r²SCAN dielectric matrix at one q-point with its ground state (10 atoms, 4 k-points, 998 empty bands, 150 eV screening cutoff): 8 s on 16 vCPUs (AMD EPYC).", "Our DFT code, DD-RSH-CAM single point (10 atoms, 4×4×4 k-mesh): 18 s on 16 vCPUs (AMD EPYC).", "Our DFT code, DD-RSH-CAM's screened stand-in single point with band energies (10 atoms, 4×4×4 k-mesh, bands at 2 k-points): 31 s on 16 vCPUs (AMD EPYC).", "Our DFT code, r²SCAN single point (10 atoms, 108 k-points): 7 s on 4 vCPUs (AMD EPYC).", "Our DFT code, HSE06 single point with band energies (10 atoms, 4×4×4 k-mesh, bands at 2 k-points): 19 s on 16 vCPUs (AMD EPYC).", "Our DFT code, r²SCAN single point with band energies (10 atoms, 196 k-points, bands at 4 k-points): 9 s on 4 vCPUs (AMD EPYC).", "Our DFT code, r²SCAN DFPT Γ-point phonons, permittivity and Born charges with their ground state (10 atoms, 108 k-points, further k-points of its own for the field's response): 22 s on 16 vCPUs (AMD EPYC).", "pydefect, finite-size charge corrections, 28 runs: 2 to 3 s each on 4 vCPUs, summing to 59 s.", "Its runs, timed or not, include those on the perfect crystal, and the semilocal search for the defect's structures."]}}